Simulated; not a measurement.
{"formula": "KEuMnO3", "space_group": "Cmcm", "property": "Mössbauer parameters", "of": {"nucleus": "151Eu"}, "method": {"name": "r²SCAN", "program": "dft", "known_error": "In our tests its isomer shifts missed 26 measured ones by 1.3 mm/s on average, of a range of 14."}, "notes": ["The parameters are for atoms at rest. Velocities are for the γ ray of 21.54 keV. They are calculated without the U, on the structure and in the magnetic order that r²SCAN+U gave. The coupling is eQVzz, for the ground level's tabulated quadrupole moment Q of +903 mb (Stone, IAEA, INDC(NDS)-0833, 2021).", "The isomer shift is against EuF₃, from the density at the nucleus by a straight line that is fitted to the measured shifts of 26 sites. It spreads the shifts of Eu(II) about half as widely again as they are measured. For Eu(III) it has held only in oxides and a fluoride. Beside Cl and Br, r²SCAN left that ion partly divalent, and its shift 4 mm/s too low. We haven't compared this nucleus's calculated couplings with measured ones.", "Spin–orbit coupling is left out, which can move the gradients at and beside Eu. In our tests it moved some heavy elements' by next to nothing, and Bi's in Bi₂Se₃ by over half.", "The gradients are those of the magnetic state, whose order, uneven filling of the orbitals or slight distortion can give a site a gradient or an asymmetry that the structure's symmetry forbids.", "The remaining notes are on the crystal's structure and ground state.", "r²SCAN puts Eu's filled 4f levels too high, which narrows the gap of a compound of divalent Eu or closes it, and its volume can be 5% too small. It also binds trivalent Eu too weakly, by about 0.6 eV for each Eu atom beyond its usual error, in our test against measurement.", "Beside the open 4f shell of trivalent Ce, Eu or Yb, the gap in r²SCAN+U usually opens at the 4f levels, and was 4 to 8 times too narrow in our tests on five oxides.", "r²SCAN+U can choose the wrong magnetic order, or give one to a crystal that really has none."], "caution": "The crystal's structure or ground state is in some doubt; see the notes after the results.", "structure": {"cell": {"a": 3.613, "b": 12.027, "c": 9.764}, "sites": [["K", "4c", 0, 0.2684, 0.25], ["Eu", "4a", 0, 0, 0], ["Mn", "4c", 0, 0.54, 0.25], ["O", "4c", 0, 0.9549, 0.25], ["O", "8f", 0, 0.3908, 0.5703]], "relaxed_in": "r²SCAN+U (U = 1.7 eV on Mn)", "starting_structure": "a calculated one from the Open Quantum Materials Database"}, "values": {"sites": {"Eu": {"isomer_shift_mm_per_s": -1.9, "quadrupole_coupling_mm_per_s": null}}}, "ground_state": {"method": "r²SCAN+U", "program": "dft", "energy_above_hull_meV_per_atom": 137, "magnetic_order": "antiferromagnetic"}, "notes_on_the_results": {"notes": ["At Eu the calculation gives a quadrupole coupling eQVzz of +24.92 mm/s, from Vzz = +19.8 at 69° to its shortest bond (to O) and η = 0.81, with Vzz in 10²¹ V/m².", "No quadrupole coupling is given as a value, since the f shell isn't half full, and this calculation can't be relied on for which of its orbitals are filled.", "No hyperfine field is given, since in our tests at Eu and Gd its contact part was 3 to 8 times the whole measured field.", "The remaining notes are on the crystal's structure and ground state.", "Its Eu has a moment of about 6 μB, which marks it as trivalent, or nearly so. The real trivalent ion has no moment in its ground state, since its orbital moment, which is left out here, cancels its spin. r²SCAN+U also puts its one empty majority-spin 4f level at or just above the Fermi level, which closes any real gap or makes it far too narrow.", "In its magnetic order, a distortion strains the crystal by up to 0.3% and shifts atoms by up to 0.03 Å, which is averaged out in the structure that is given.", "The electrons with a U may settle in several states, and this is the lowest that a search found in this cell."]}, "run_times": {"this_property": ["r²SCAN single point (24 atoms, 24 k-points, spin-polarised): 3.4 min on 4 vCPUs (Intel Xeon).", "r²SCAN single point (24 atoms, 90 k-points, spin-polarised): 1.7 min on 16 vCPUs (Intel Xeon).", "r²SCAN single point with electric field gradients (24 atoms, 90 k-points, spin-polarised): 38 s on 16 vCPUs (AMD EPYC).", "Together these used 51 vCPU-minutes."]}}